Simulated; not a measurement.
{"formula": "Ni2SbTe", "space_group": "P-6m2", "property": "relaxed structure and formation energy", "method": {"name": "r²SCAN", "program": "dft", "known_error": "On compounds other than oxides and halides in our tests, it missed measured formation enthalpies by 0.06 eV per atom and volumes by 1.6% on average. Its competing phases and elements may have used any of our builds. Put on one zero, their energies agreed within 0.13 meV per atom in nine of ten, but about one magnetic run in fifty ended in another state."}, "notes": ["A learned potential took the relaxation's first steps, and DFT finished it. No distortion of lower symmetry was looked for, except any that an order of spins or orbitals brings, so the crystal may be unstable against one.", "The values with spin–orbit coupling rest on a further run, with no atom moved. All the others leave it out.", "The hull is built from a list of measured and predicted phases of these elements, in the same method. Most of those were relaxed by a learned potential and then loosely by DFT, which in a few left the potential's cell as it was.", "In our tests the cohesive energies of 22 transition metals missed by 0.4 eV per atom on average, and a compound carries its elements' errors in proportion.", "The states at the Fermi level are averaged over about 0.1 eV.", "The formation energy is relative to ferromagnetic fcc Ni, rhombohedral Sb and trigonal Te.", "Our list of phases has no other structure of this formula, so none was compared.", "The relaxed crystal is itself among the listed phases, one from the Materials Project."], "structure": {"cell": {"a": 3.966, "c": 5.201}, "sites": [["Ni", "2g", 0, 0, 0.2464], ["Sb", "1c", "1/3", "2/3", 0], ["Te", "1f", "2/3", "1/3", 0.5]], "relaxed_in": "r²SCAN", "before_relaxation": {"source": "a calculated one from the Materials Project", "space_group": "P-6m2", "cell": {"a": 3.966, "c": 5.203}, "sites": [["Ni", "2g", 0, 0, 0.2468], ["Sb", "1c", "1/3", "2/3", 0], ["Te", "1f", "2/3", "1/3", 0.5]]}}, "values": {"formation_energy_eV_per_atom": -0.198, "energy_above_hull_meV_per_atom": 42, "cohesive_energy_eV_per_atom": 3.73, "band_gap_eV": 0.0, "states_at_fermi_level_per_eV_per_atom": 0.59, "unenhanced_sommerfeld_coefficient_mJ_per_K2_per_mol_of_atoms": 1.39, "density_g_per_cm3": 8.6, "volume_Å3_per_atom": 17.71, "magnetic_order": "none", "formation_energy_with_spin_orbit_eV_per_atom": -0.191, "band_gap_with_spin_orbit_eV": 0.0, "states_at_fermi_level_with_spin_orbit_per_eV_per_atom": 0.59, "dimensions_of_bonding": 3, "is_polar": false, "nearest_neighbours_Å": {"Ni–Ni": 2.56, "Ni–Sb": 2.62, "Ni–Te": 2.64}, "neighbours": {"Ni": "2 Ni at 2.56 and 2.64 Å, 3 Sb at 2.62 Å and 3 Te at 2.64 Å", "Sb": "6 Ni at 2.62 Å", "Te": "6 Ni at 2.64 Å"}, "shortest_distances_of_other_pairs_Å": {"Sb–Sb": 3.97}, "lowest_mixture_of_other_formulas": [{"formula": "Ni2SbTe2", "space_group": "P6_3/mmc", "share_of_atoms": 0.417, "formation_energy_eV_per_atom": -0.272, "structure_is_from": "the Materials Project"}, {"formula": "Ni5SbTe2", "space_group": "I4/mmm", "share_of_atoms": 0.333, "formation_energy_eV_per_atom": -0.189, "structure_is_from": "Alexandria"}, {"formula": "NiSb", "space_group": "P6_3/mmc", "share_of_atoms": 0.25, "formation_energy_eV_per_atom": -0.255, "structure_is_from": "the Materials Project"}], "energy_above_that_mixture_meV_per_atom": 42}, "notes_on_the_results": {"notes": ["Through its 3 Te, Ni shares a face with 1 Ni, and corners with 12 Ni (Ni–Te–Ni 97 to 129°). That count leaves out Sb.", "No lower state came from starting with parallel or opposed spins."]}, "run_times": {"relaxation_and_ground_state": ["r²SCAN single point, 12 runs: from 7 s (4 atoms, 180 k-points, spin-polarised) to 40 s (8 atoms, 432 k-points, spin-polarised, light settings) on 4 vCPUs, summing to 3.0 min.", "r²SCAN relaxation, 2 runs (4 atoms, 5 steps): 12 s (700 k-points) and 26 s (3,757 k-points) on 4 vCPUs.", "r²SCAN single point with band energies (4 atoms, 800 k-points, bands at 255 k-points): 13 s on 4 vCPUs (Intel Xeon 6975P-C).", "r²SCAN single point with density of states (4 atoms, 2,475 k-points): 9 s on 4 vCPUs (AMD EPYC 9R45).", "r²SCAN+SOC single point with density of states (4 atoms, 2,475 k-points): 19 s on 16 vCPUs (AMD EPYC).", "Together these used 21 vCPU-minutes."]}}